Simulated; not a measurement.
{"formula": "EuRhF6", "space_group": "Fm-3m", "property": "orbital make-up of the electronic states", "method": {"name": "r²SCAN, with Löwdin's projections of the states", "program": "our DFT code", "known_error": "In our tests on 61 crystals, our DFT code and VASP agreed within 0.05 eV on a centre and 1 point on a share nine times in ten, but another choice of orbitals often changes a share by 10 to 60% of itself, and typically moves a centre by 0.1 eV, or by 0.3 for an early metal's d and 0.7 for a metal's p."}, "notes": ["Our DFT code projects the states on free atoms' orbitals, made orthogonal by Löwdin's method, and our own script averages over energy, so counts and shares are approximate.", "A shell's centre is the mean energy of the middle 80% of its filled states, over all its element's atoms, and its marks are the means around their 10% and 90% points. Its count includes its share of the bonds, so a formally empty shell has one too.", "What a shell has below the lowest energy that is counted, as in the 2s bands of N, O and F, is left out, so its count can be short.", "Energies are from the valence-band top, and states are counted down to −12 eV. A shell may have gaps between its marks, so its centre is a mean and needn't be a level. Weight in a distant band can pull a mark far out, and the centre too.", "The shares of the highest filled and the lowest empty state are means over any states that are degenerate with them. Those within 0.3 eV can differ, since a flatter band nearby can outweigh that state.", "The rest of the states lies in shells that aren't named, such as most elements' outer s, or in no orbital, as between the atoms. Most metals' empty p shells aren't projected on, so their neighbours' counts and shares take in part of that weight.", "The d shell of Eu is wide enough to take in part of the neighbours' states, so its weight in the filled states can be too high.", "These states are calculated without spin–orbit coupling, which would split Eu 4f.", "The remaining notes are on the crystal's structure and ground state.", "r²SCAN puts Eu's filled 4f levels too high, which narrows the gap of a compound of divalent Eu or closes it, and its volume can be 5% too small. It also binds trivalent Eu too weakly, by about 0.6 eV for each Eu atom beyond its usual error, in our test against measurement.", "Beside the open 4f shell of trivalent Ce, Eu or Yb, the gap in r²SCAN usually opens at the 4f levels, and was 4 to 8 times too narrow in our tests on five oxides.", "r²SCAN can choose the wrong magnetic order, or give one to a crystal that really has none."], "caution": "The crystal's structure or ground state is in some doubt; see the notes after the results.", "structure": {"cell": {"a": 8.407}, "sites": [["Eu", "4a", 0, 0, 0], ["Rh", "4b", 0.5, 0.5, 0.5], ["F", "24e", 0.2669, 0, 0]], "relaxed_in": "r²SCAN", "starting_structure": "a calculated one from the Alexandria database"}, "values": {"filled_shells": {"Eu 5d": {"electrons_per_atom": 0.9, "centre_eV": -4.53, "lower_mark_eV": -6.4, "upper_mark_eV": -1.9}, "Eu 4f": {"electrons_per_atom": 6.2, "centre_eV": -1.12, "lower_mark_eV": -2.0, "upper_mark_eV": -0.7}, "Rh 4d": {"electrons_per_atom": 6.9, "centre_eV": -2.02, "lower_mark_eV": -6.2, "upper_mark_eV": -0.1}, "F 2p": {"electrons_per_atom": 5.5, "centre_eV": -4.16, "lower_mark_eV": -5.9, "upper_mark_eV": -2.7}}, "shares_within_0.3_eV_of_the_valence_band_top_percent": {"Rh 4d": 68, "F 2p": 24, "Eu 4f": 5, "Eu 5d": 1, "the rest": 1}, "shares_within_0.3_eV_of_the_conduction_band_bottom_percent": {"Eu 4f": 78, "Rh 4d": 12, "F 2p": 8, "the rest": 1}, "shares_of_the_highest_filled_state_percent": {"Rh 4d": 71, "F 2p": 28, "the rest": 1}, "shares_of_the_lowest_empty_state_percent": {"Eu 4f": 83, "Rh 4d": 10, "F 2p": 6, "the rest": 1}, "other_spins_edge_below_the_valence_band_top_eV": 0.12, "other_spins_edge_above_the_conduction_band_bottom_eV": 2.4, "top_and_bottom_have_opposite_spins": false}, "ground_state": {"method": "r²SCAN", "program": "our DFT code", "energy_above_hull_meV_per_atom": 77, "magnetic_order": "ferromagnetic"}, "notes_on_the_results": {"notes": ["The remaining notes are on the crystal's structure and ground state.", "Another structure of this formula, one built by analogy with a form of CaRhF₆, in space group R-3, lies 19 meV per atom below the crystal.", "Its Eu has a moment of about 6 μB, which marks it as trivalent, or nearly so. The real trivalent ion has no moment in its ground state, since its orbital moment, which is left out here, cancels its spin. r²SCAN also puts its one empty majority-spin 4f level at or just above the Fermi level, which closes any real gap or makes it far too narrow.", "A distortion to a lower symmetry strains the crystal by up to 0.5%, which is averaged out in the structure that is given."]}, "run_times": {"this_property": ["Our DFT code, r²SCAN single point with density of states (8 atoms, 6×6×6 k-mesh, 12×12×12 k-mesh for the density of states, spin-polarised): 15 s on 16 vCPUs (AMD EPYC)."]}}